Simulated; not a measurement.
{"formula": "SrAlGeH", "space_group": "P3m1", "property": "band gap under pressure", "method": {"name": "r²SCAN, from cells of slightly less and more volume with the shape and atoms relaxed, at 0 K", "program": "dft", "known_error": "In our tests of r²SCAN on nine mostly stiff crystals without moments, the gap's dE/d ln V was on average 1.0 eV from the measured one and its dE/dP 7 meV per GPa, though a soft crystal's error per GPa can be many times that."}, "caution": "Some of these results are doubtful; see the notes after them.", "values": {"gap_slope_with_pressure_meV_per_GPa": -8.0, "gap_slope_with_log_volume_eV": 0.4, "least_direct_gap_slope_with_log_volume_eV": -1.06, "hydrostatic_bulk_modulus_GPa": 50.1}, "structure": {"cell": {"a": 4.24, "c": 4.99}, "sites": [["Sr", "1a", 0, 0, 0], ["Al", "1b", "1/3", "2/3", 0.4578], ["Ge", "1c", "2/3", "1/3", 0.5601], ["H", "1b", "1/3", "2/3", 0.1111]], "relaxed_in": "r²SCAN", "starting_structure": "a calculated one from the Materials Project"}, "ground_state": {"method": "r²SCAN", "program": "dft", "energy_above_hull_meV_per_atom": 0, "band_gap_eV": 1.02, "magnetic_order": "none"}, "notes_on_the_results": {"notes": ["With 2% less and more volume (steps of 0.02 in ln V), and the shape and atoms relaxed, the pressure changes by +1.04 and −0.97 GPa, which is a bulk modulus of 50.1 GPa. Each 1% of volume changes a by 0.22% and c by 0.57%.", "The r²SCAN gap changes by −9 meV when squeezed and by +7 meV when stretched, so dE/d ln V is 0.40 eV and dE/dP is −8.0 meV per GPa.", "The least direct gap changes by +23 meV when squeezed and by −19 meV when stretched, so its dE/d ln V is −1.06 eV and its dE/dP is 21.2 meV per GPa.", "A slope of under 1 eV in the volume is within the method's error, so even its sign is unsure.", "The remaining notes are on the crystal's structure and ground state.", "At its size, the gap in r²SCAN is typically 20 to 40% too narrow, by our tests, and can be under half the real one."]}, "run_times": {"this_property": ["r²SCAN relaxation in a fixed cell, 5 runs (4 atoms, 486 k-points): from 9 s (2 steps) to 18 s (4 steps) on 4 vCPUs (AMD EPYC), summing to 61 s.", "r²SCAN single point with band energies, 3 runs (4 atoms, bands at 40 k-points): from 7 s (135 k-points) to 8 s (144 k-points) on 4 vCPUs (AMD EPYC), summing to 22 s.", "Together these used 5.5 vCPU-minutes."]}}